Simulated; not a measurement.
{"molecule": "LuO", "what": "How lutetium monoxide ionises, takes up an electron and breaks into ions, in the gas", "formula": "LuO", "about": "Each species is calculated as one molecule in vacuum, in its lowest form found. Molecules are chosen to fill series, and some have never been made.", "series": ["The ions of MO, in the gas", "Ions by the loss of O from MO, in the gas"], "method": {"program": "PySCF 2.15.1, with density fitting. Our own code converges most of its orbitals, by direct minimisation, moves the atoms, and does some of its sums in a faster order.", "structures": "Relaxed in ωB97X-D3(BJ) and def2-TZVP (def2-SVP on C and H past 12 atoms), with core potentials beyond Kr, and with diffuse s and p functions for an anion. Differences of its forces gave the harmonic vibrations. Hirshfeld's charges and spins rest on spherical, spin-restricted Hartree–Fock atoms in their ground configurations, with fractional fillings.", "search": "A neutral's shapes, conformers and spins were searched with the learned potential OrbMol-v2, and then with DFT. Each ion was relaxed in its likely spins, first in def2-SVP, from the neutral's structure, from forms that the potential proposed and, with up to 8 atoms, from stretched and bent ones. It's the lowest form that any start reached, even if its bonds changed. Other isomers weren't searched for, and may lie lower.", "energies": "Differences of single points on those structures, with all electrons and scalar relativity (X2C), in x2c-TZVPPall with diffuse s, p and d functions (on H, x2c-TZVPall with a diffuse s). Each electronic state is the lowest found in ωB97X-D3(BJ), and the other methods start from it. Open shells are unrestricted, and so is a singlet where that was found to lower it. The main method is ωB97M-V, whose VV10 term is added after convergence, and B2GP-PLYP is a double hybrid. Each species has the spin that is lowest in ωB97M-V, unless all three other functionals put another lower. PBE0, and r²SCAN more so, tend to spread a hole or an extra electron too widely, which makes such ions too stable. An anion counts only if it holds its electron, in ωB97M-V and at its own structure, since the energy of one that doesn't depends on the basis.", "CCSD(T)": "On BHandHLYP's determinant of the same state, in x2c-QZVPPall with diffuse s to f functions (on H, x2c-TZVPPall with diffuse s and p). The empty orbitals are cut to the natural ones with fillings over about 10⁻⁴, and MP2 adds the rest. The valence is correlated, with the outer core of groups 1 to 12 and the filled d shell of groups 13 and 14. It isn't extrapolated to a complete basis.", "shared_terms": "Every method's value includes the same spin–orbit shift, from two-component X2C with Boettger's screening, in a split-valence basis, with 30% exact and 70% non-collinear Slater exchange, whose spin part is scaled where a transition metal's spin would otherwise change. In tests that scaling itself lowered a state by up to 0.14 eV (2% of an ionisation energy), and which states had it isn't recorded. The shift can also miss much of a degenerate level's lowering, which matters most in small radicals of heavy metals. Adiabatic values and thresholds are for 0 K, with the same unscaled zero-point energies. Vertical ones have none. An affinity is positive where the anion lies below the neutral."}, "checks_against_measurements": ["On 24 measured vertical ionisation energies of transition metals' compounds (d⁰ and d¹⁰ halides and oxides, metallocenes and two carbonyls), ωB97M-V is off by a mean of 0.22 eV (2.3%), which passes the limit of 5% that was set beforehand, as do its trends. It had no case like this one, so this counts as unchecked.", "On 23 measured adiabatic ionisation energies of transition metals' compounds (small oxides, carbonyls, Cp compounds and three monofluorides), ωB97M-V is off by a mean of 0.22 eV (2.9%), which passes the limit of 5% that was set beforehand, as do its trends. It had no case like this one, so this counts as unchecked.", "On 36 measured adiabatic electron affinities of transition metals' compounds (mostly oxides and carbonyls, with only two halides), ωB97M-V is off by a mean of 0.20 eV (9.8%), which passes the limit of 12% that was set beforehand, as do its trends. It had no case like this one, so this counts as unchecked.", "On 14 measured vertical detachment energies (two thirds of them of metal halides' closed-shell anions), ωB97M-V is off by a mean of 0.13 eV (2.7%), but that is too few to judge. It gave no value for 1 more. Its mean signed error is -2.0%, and its largest is 0.22 eV. Its differences between related molecules are 17% off, and 5 of the 5 that are clearly not zero have the right sign. The other methods' mean errors are PBE0-D3(BJ) 11.1% on 14, r²SCAN-D4 15.0% on 14, B2GP-PLYP-D3(BJ) 5.4% on 14, CCSD(T) 1.2% on 14.", "On 16 measured thresholds of dissociative ionisation (of halomethanes, three hydrides and three carbonyls), ωB97M-V is off by a mean of 0.25 eV (2.1%), which passes the limit of 3% that was set beforehand, as do its trends. It had no case like this one, so this counts as unchecked.", "Vertical affinities and the other thresholds have no check of their own."], "check_of_the_search": "120 of these molecules, of up to 25 atoms, were drawn at random and calculated again from other starts, with twice the search. Of 63 main-group ones, 59 kept their ionisation energies and adiabatic affinity within 0.05 eV (about 0.5% of an ionisation energy), and in 1 a value changed by over 0.2 eV or only one search found the ion. Of 57 with a transition metal, 54 kept their ionisation energies and adiabatic affinity within 0.05 eV (about 0.5% of an ionisation energy), and in none a value changed by over 0.2 eV or only one search found the ion.", "check_in_a_second_code": "Psi4 1.11 repeated ωB97M-V's single points for 56 small molecules drawn at random, from its own first guess and with no search for the electronic state. Of 99 adiabatic ionisation energies and affinities, 88 agree within 0.02 eV (about 0.2% of an ionisation energy, or 1% of an affinity), and 9 differ by over 0.1 eV. In 8 of those Psi4's total energies are the higher, as they would be if it stopped in a higher state. The median difference is 0.3 meV. ", "doubts": ["One determinant may give only part of the spin–orbit lowering of the free Lu, so thresholds that produce it may be too high.", "Some of these results are doubtful; see the notes after them."], "ionisation": {"vertical_ionisation_energy": {"eV": {"ωB97M-V": 6.77, "PBE0-D3(BJ)": 6.92, "r²SCAN-D4": 6.88, "B2GP-PLYP-D3(BJ)": 6.79, "CCSD(T)": 6.7}, "agreement": "They agree on its sign, and span 0.22 eV (3% of ωB97M-V's).", "of_which_eV": {"spin–orbit": 0.01}}, "adiabatic_ionisation_energy": {"eV": {"ωB97M-V": 6.74, "PBE0-D3(BJ)": 6.89, "r²SCAN-D4": 6.86, "B2GP-PLYP-D3(BJ)": 6.82, "CCSD(T)": 6.72}, "agreement": "They agree on its sign, and span 0.17 eV (3% of ωB97M-V's).", "of_which_eV": {"zero-point": 0.01, "spin–orbit": 0.0}}, "the_ion's_relaxation_from_the_neutral's_structure_in_ωB97M-V_eV": -0.03, "the_orbital_that_is_emptied_in_ωB97M-V": {"percent_on": {"Lu 6s": 85, "beyond the free atoms' filled and partly filled shells": 9}, "rms_radius_Å": 2.1, "without_that_electron_it_is_a": "singlet"}}, "attachment": {"vertical_electron_affinity": {"eV": {"ωB97M-V": 1.63, "PBE0-D3(BJ)": 1.44, "r²SCAN-D4": 1.35, "B2GP-PLYP-D3(BJ)": 1.43, "CCSD(T)": 1.54}, "agreement": "They agree on its sign, and span 0.28 eV (17% of ωB97M-V's).", "of_which_eV": {"spin–orbit": 0.0}}, "adiabatic_electron_affinity": {"eV": {"ωB97M-V": 1.68, "PBE0-D3(BJ)": 1.48, "r²SCAN-D4": 1.38, "B2GP-PLYP-D3(BJ)": 1.52, "CCSD(T)": 1.63}, "agreement": "They agree on its sign, and span 0.30 eV (18% of ωB97M-V's).", "of_which_eV": {"zero-point": 0.01, "spin–orbit": 0.0}}, "anion's_vertical_detachment_energy": {"eV": {"ωB97M-V": 1.71, "PBE0-D3(BJ)": 1.52, "r²SCAN-D4": 1.41, "B2GP-PLYP-D3(BJ)": 1.51, "CCSD(T)": 1.62}, "agreement": "They agree on its sign, and span 0.30 eV (18% of ωB97M-V's).", "of_which_eV": {"spin–orbit": 0.0}}, "the_ion's_relaxation_from_the_neutral's_structure_in_ωB97M-V_eV": -0.06, "the_extra_electron's_orbital_in_the_relaxed_anion_in_ωB97M-V": {"percent_on": {"Lu 6s": 80, "beyond the free atoms' filled and partly filled shells": 14}, "rms_radius_Å": 2.5, "without_that_electron_it_is_a": "doublet"}}, "breaking": {"a_threshold_is": "The least energy that an electron has to bring, for two parts at rest in their lowest forms. An ion can appear later than that, since no barrier or rate of breaking is calculated, and attachment happens only at the molecule's resonances, which aren't calculated either. A negative threshold means that the step gives out energy. To break a bond into neutrals or an ion pair, an electron usually has to excite the molecule first, which can take several eV more than the energy given. Only the breaks that are listed were calculated, and another, such as one within a ligand or the loss of H2 or HX, may need less.", "breaks": [{"parts": [{"species": "Lu", "name": "lutetium atom", "spins": {"Lu": "doublet", "Lu⁺": "singlet"}, "in_ωB97M-V_eV": {"adiabatic ionisation energy": 5.27}, "notes": ["The lowest form found of Lu⁻ doesn't hold its electron in ωB97M-V."]}, {"species": "O", "name": "oxygen atom", "spins": {"O": "triplet", "O⁺": "quartet", "O⁻": "doublet"}, "in_ωB97M-V_eV": {"adiabatic ionisation energy": 13.79, "adiabatic electron affinity": 1.47}}], "thresholds": [{"bond dissociation energy at 0 K": "LuO → Lu + O", "eV": {"ωB97M-V": 6.5, "PBE0-D3(BJ)": 6.71, "r²SCAN-D4": 7.11, "B2GP-PLYP-D3(BJ)": 6.86, "CCSD(T)": 6.7}, "agreement": "They agree on its sign, and span 0.61 eV (9% of ωB97M-V's).", "of_which_eV": {"zero-point": -0.05, "spin–orbit": -0.1}}, {"dissociative ionisation": "e⁻ + LuO → Lu⁺ + O + 2 e⁻", "eV": {"ωB97M-V": 11.77, "PBE0-D3(BJ)": 12.26, "r²SCAN-D4": 12.99, "B2GP-PLYP-D3(BJ)": 12.01, "CCSD(T)": 11.91}, "agreement": "They agree on its sign, and span 1.22 eV (10% of ωB97M-V's).", "of_which_eV": {"zero-point": -0.05, "spin–orbit": 0.04}, "dissociation_energy_of_LuO⁺_into_these_in_ωB97M-V_eV": 5.03}, {"dissociative ionisation": "e⁻ + LuO → Lu + O⁺ + 2 e⁻", "eV": {"ωB97M-V": 20.29, "PBE0-D3(BJ)": 20.54, "r²SCAN-D4": 20.8, "B2GP-PLYP-D3(BJ)": 20.51, "CCSD(T)": 20.2}, "agreement": "They agree on its sign, and span 0.60 eV (3% of ωB97M-V's).", "of_which_eV": {"zero-point": -0.05, "spin–orbit": -0.1}, "dissociation_energy_of_LuO⁺_into_these_in_ωB97M-V_eV": 13.55}, {"dissociative attachment": "e⁻ + LuO → Lu + O⁻", "eV": {"ωB97M-V": 5.03, "PBE0-D3(BJ)": 5.35, "r²SCAN-D4": 5.62, "B2GP-PLYP-D3(BJ)": 5.48, "CCSD(T)": 5.31}, "agreement": "They agree on its sign, and span 0.59 eV (12% of ωB97M-V's).", "of_which_eV": {"zero-point": -0.05, "spin–orbit": -0.1}, "dissociation_energy_of_LuO⁻_into_these_in_ωB97M-V_eV": 6.71}, {"ion pair": "e⁻ + LuO → Lu⁺ + O⁻ + e⁻", "eV": {"ωB97M-V": 10.3, "PBE0-D3(BJ)": 10.89, "r²SCAN-D4": 11.5, "B2GP-PLYP-D3(BJ)": 10.63, "CCSD(T)": 10.51}, "agreement": "They agree on its sign, and span 1.20 eV (12% of ωB97M-V's).", "of_which_eV": {"zero-point": -0.05, "spin–orbit": 0.04}}]}], "notes": ["In ωB97M-V the lowest dissociative ionisation here is e⁻ + LuO → Lu⁺ + O + 2 e⁻, at 11.77 eV. It's the lowest in the other methods too."]}, "structures": [{"species": "LuO", "spin": "doublet", "⟨S²⟩_in_ωB97M-V": 0.75, "starts_relaxed": {"by the learned potential": 8, "by DFT": 3}, "in_ωB97X-D3(BJ)": {"parts": [{"part": "Lu", "count": 1, "Hirshfeld_charge_e": 0.63, "Hirshfeld_spin": 0.99}, {"part": "O", "count": 1, "distances_Å": {"Lu–O": 1.778}, "Hirshfeld_charge_e": -0.63, "Hirshfeld_spin": 0.01}], "zero_point_energy_eV": 0.054, "harmonic_wavenumbers_cm⁻¹": "879", "atoms_Å": "Lu 0.000 0.000 0.000; O -1.378 0.463 1.025"}}, {"species": "LuO⁺", "spin": "singlet", "spins_relaxed": ["singlet", "triplet"], "starts_relaxed": {"by DFT": 5}, "in_ωB97X-D3(BJ)": {"parts": [{"part": "Lu", "count": 1, "Hirshfeld_charge_e": 1.51}, {"part": "O", "count": 1, "distances_Å": {"Lu–O": 1.729}, "Hirshfeld_charge_e": -0.51}], "zero_point_energy_eV": 0.06, "harmonic_wavenumbers_cm⁻¹": "962", "atoms_Å": "Lu 0.000 0.000 0.000; O -1.342 0.494 0.972"}}, {"species": "LuO⁻", "spin": "singlet", "spins_relaxed": ["singlet", "triplet"], "starts_relaxed": {"by DFT": 5}, "in_ωB97X-D3(BJ)": {"parts": [{"part": "Lu", "count": 1, "Hirshfeld_charge_e": -0.28}, {"part": "O", "count": 1, "distances_Å": {"Lu–O": 1.827}, "Hirshfeld_charge_e": -0.72}], "zero_point_energy_eV": 0.049, "harmonic_wavenumbers_cm⁻¹": "795", "atoms_Å": "Lu 0.000 0.000 0.000; O -1.418 0.522 1.027"}}], "notes_on_the_results": {"doubts": ["The spin–orbit shift, which is only rough for a transition metal's ions, is 0.10 eV for e⁻ + LuO → Lu + O⁻ (and over 0.1 eV for 2 more thresholds)."]}, "run_times": ["search over shapes, conformers and spins, with the learned potential OrbMol-v2 (2 atoms): 12 s on 4 vCPUs (AMD EPYC).", "ωB97X-D3(BJ) relaxations of a neutral species, with its vibrations, and its single points in four functionals and with spin–orbit coupling, and its ions at that structure, its Hartree–Fock orbitals and its dipole in small fields, in PySCF, 3 runs (1 to 2 atoms): 36 to 371 s each on 4 vCPUs (AMD EPYC).", "CCSD(T) in a quadruple-zeta basis, in PySCF, 8 runs (1 to 2 atoms): 5 to 102 s each on 4 vCPUs (AMD EPYC).", "ωB97X-D3(BJ) relaxations of a cation, with its vibrations, and its single points in four functionals and with spin–orbit coupling, in PySCF, 3 runs (1 to 2 atoms): 7 to 296 s each on 4 vCPUs (AMD EPYC).", "ωB97X-D3(BJ) relaxations of an anion, with its vibrations, and its single points in four functionals and with spin–orbit coupling, in PySCF, 2 runs (1 to 2 atoms): 10 to 181 s each on 4 vCPUs (AMD EPYC).", "ωB97X-D3(BJ) relaxations of an anion, in PySCF (1 atoms): 185 s on 4 vCPUs (AMD EPYC)."]}